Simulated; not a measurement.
{"material": "amorphous In₆₄Sn₃₆ oxide", "family": "amorphous oxide semiconductors", "design": {"base": "Sn", "second": "In", "second_percent": 64, "third": null, "third_percent": 0, "fourth": null, "fourth_percent": 0}, "nominal_atomic_percent": {"In": 23.88, "O": 62.69, "Sn": 13.43}, "method": "One cell of this glass, which learned potentials quenched from the melt and DFT then relaxed. One cell's values scatter about the glass's. Springs kept the hot anions from pairing. So fast a quench leaves more disorder than a real glass has, and the composition may really crystallise or unmix. VASP then calculated the cells in r²SCAN+rVV10 at one k-point, without spin. A cell counts as relaxed if no force is over 0.15 eV/Å. A learned potential proposes how the ions follow a strain or a field, and directions in which it slides are pinned. That can leave one cell's modulus a fifth too high. The moduli are Voigt's averages, an upper bound. Neighbours are counted within 1.32 times the cation's usual distance to its three nearest anions, and their means are over the cations. The mean bond length averages each kind of bond's median. The formation energy is from the elements' crystals and molecules, whose runs had their own cutoff and k-meshes, with no correction. The electrons' responses are plain r²SCAN's. ε∞ is from our DFT code, by perturbation theory on a 3×3×3 mesh, with the cells as VASP had relaxed them. The ions' part of κ is VASP's, with Born charges from a finite field at one k-point. The spectrum is VASP's, of independent electrons on a 3×3×3 mesh, with the empty bands raised by HSE06's shift. Tauc's line is fitted where α is 30,000 to 200,000 per cm, and no gap is given where it ends well below the cells' lowest transitions. The index is at 633 nm, from our DFT code's ε∞, with that spectrum's dispersion.", "check_against_measurements": {"summary": "Against measurements on dense films and bulk glasses of oxides and oxynitrides, this method's mean error, and its root-mean-square error in a change, were: density 1% low and 5% (45 cases); Young's modulus 18% low and 21% (29 cases); index 1% high and 3% (34 cases); dielectric constant κ 3% low and 37% (76 cases); Tauc gap 13% low and 23% (31 cases, and 1 with no value). Over amorphous materials of all sorts, they were 1% high and 2% for 50 bond lengths, and 1% high and 13% for 53 coordination numbers. No formation energy or thermal conductivity was compared. Those cases had ε∞ from VASP's finite field at one k-point, so the index and κ with our DFT code's ε∞ haven't been compared with measurements.", "properties": {"density": {"bar": "met", "least_change_taken_as_resolved": "12%"}, "Young's modulus": {"bar": "missed, with an error in a change of 21% (23% among films), against a bar of 11% and 64% for predicting no change", "least_change_taken_as_resolved": "26%"}, "refractive index": {"bar": "missed, with an error in a change of 4.1% among films, against a bar of 3.5% and 19% for predicting no change", "least_change_taken_as_resolved": "7%"}, "dielectric constant κ": {"bar": "missed, with an error in a change of 37% (45% among films), against a bar of 15% and 90% for predicting no change", "least_change_taken_as_resolved": "57%"}, "mean bond length": {"bar": "missed, with an error in a change of 2.7% among films, against a bar of 2% and 22% for predicting no change", "least_change_taken_as_resolved": "4%"}, "mean coordination number": {"bar": "missed, with an error in a change of 13% (15% among films), against a bar of 10% and 69% for predicting no change", "least_change_taken_as_resolved": "17%"}}}, "atoms_in_the_cell": {"In": 24, "O": 64, "Sn": 14}, "density_g_per_cm3": 6.752, "youngs_modulus_gpa": 120.34, "mean_coordination": 5.711, "mean_bond_length_angstrom": 2.126, "formation_energy_ev_per_atom": -1.762, "static_dielectric_constant": 15.867, "refractive_index": 2.192, "bulk_modulus_gpa": 120.271, "shear_modulus_gpa": 45.131, "electronic_dielectric_constant": 4.478, "hse06_gap_between_levels_at_gamma_ev": 1.998, "failures": [], "structure_from_the_learned_potential": {"cubic_cell_side_angstrom": 11.029, "positions_angstrom": {"In": [[5.95, 2.27, 7.606], [4.5, 0.278, 4.077], [5.604, 8.444, 4.258], [10.107, 7.13, 7.788], [2.443, 5.904, 4.395], [4.227, 0.307, 0.182], [4.149, 10.279, 7.528], [3.883, 2.911, 2.687], [10.552, 7.145, 2.116], [1.82, 6.81, 10.521], [0.222, 9.927, 10.996], [5.011, 7.814, 10.36], [10.914, 4.022, 3.417], [0.69, 4.317, 8.238], [8.477, 8.617, 10.216], [5.193, 4.881, 5.781], [7.1, 10.178, 1.737], [10.335, 1.329, 5.581], [9.631, 1.14, 1.692], [9.494, 1.804, 9.122], [0.302, 10.021, 7.751], [3.773, 4.21, 10.037], [3.196, 8.698, 1.983], [7.827, 5.801, 4.454]], "O": [[3.733, 0.341, 9.29], [6.034, 0.233, 7.949], [10.521, 8.51, 3.707], [1.114, 6.468, 8.356], [8.022, 4.354, 10.591], [2.712, 2.29, 10.729], [2.808, 1.606, 4.378], [10.304, 3.226, 1.505], [6.026, 6.183, 0.303], [4.349, 9.83, 5.461], [2.365, 9.065, 7.934], [8.619, 7.035, 5.941], [4.141, 4.744, 3.702], [1.611, 4.774, 10.648], [0.949, 5.835, 2.895], [2.835, 0.977, 7.103], [3.97, 7.31, 3.373], [9.111, 6.984, 0.599], [2.032, 7.622, 5.543], [3.467, 0.826, 2.055], [3.461, 6.855, 0.884], [1.75, 2.967, 2.368], [9.526, 0.474, 7.605], [4.471, 4.062, 1.041], [5.02, 8.193, 8.078], [6.622, 9.041, 0.002], [6.364, 5.459, 7.623], [8.169, 6.861, 8.836], [7.955, 0.809, 2.821], [6.604, 6.185, 2.787], [10.556, 8.611, 6.386], [3.653, 9.333, 0.086], [7.932, 9.183, 8.147], [5.553, 3.089, 9.623], [8.544, 1.579, 10.893], [1.455, 4.11, 5.027], [0.848, 10.829, 5.859], [0.198, 2.771, 9.639], [8.994, 10.718, 5.28], [6.062, 0.932, 0.734], [0.562, 2.464, 6.945], [7.63, 8.669, 3.274], [9.389, 2.947, 4.507], [7.074, 1.447, 5.852], [10.84, 0.948, 3.527], [6.954, 4.076, 5.006], [9.241, 5.569, 2.931], [0.655, 0.735, 0.985], [7.932, 2.886, 8.2], [0.7, 0.18, 9.366], [4.5, 3.005, 6.295], [9.821, 5.038, 7.887], [2.62, 3.47, 8.255], [6.978, 9.16, 5.837], [9.289, 10.046, 0.749], [10.496, 8.692, 9.341], [5.505, 1.978, 3.583], [5.145, 9.791, 2.684], [2.01, 9.874, 3.27], [6.021, 6.803, 5.461], [7.278, 3.594, 1.937], [3.593, 6.366, 9.351], [1.004, 8.184, 0.856], [3.381, 5.661, 6.403]], "Sn": [[2.478, 2.684, 6.093], [8.858, 8.821, 4.838], [2.153, 1.512, 8.921], [7.683, 10.803, 6.885], [1.615, 0.861, 2.829], [7.943, 4.831, 8.655], [1.008, 9.143, 4.887], [0.98, 3.057, 0.488], [6.838, 7.577, 7.264], [7.426, 2.372, 4.031], [6.862, 2.672, 0.173], [2.942, 7.216, 7.51], [7.823, 5.552, 1.244], [4.787, 5.84, 2.011]]}}, "structure_relaxed_by_dft": {"cubic_cell_side_angstrom": 11.02, "positions_angstrom": {"In": [[5.946, 2.263, 7.598], [4.5, 0.277, 4.085], [5.603, 8.431, 4.253], [10.094, 7.129, 7.787], [2.45, 5.901, 4.388], [4.228, 0.29, 0.185], [4.144, 10.261, 7.529], [3.882, 2.905, 2.665], [10.545, 7.147, 2.119], [1.819, 6.813, 10.518], [0.224, 9.928, 10.989], [5.013, 7.802, 10.347], [10.909, 4.018, 3.422], [0.671, 4.302, 8.146], [8.47, 8.608, 10.209], [5.184, 4.874, 5.779], [7.102, 10.168, 1.736], [10.307, 1.33, 5.567], [9.613, 1.165, 1.682], [9.501, 1.803, 9.118], [0.294, 10.026, 7.743], [3.765, 4.207, 10.035], [3.188, 8.688, 1.983], [7.837, 5.783, 4.462]], "O": [[3.738, 0.343, 9.283], [6.026, 0.223, 7.943], [10.521, 8.519, 3.698], [1.103, 6.438, 8.337], [8.006, 4.355, 10.586], [2.707, 2.291, 10.73], [2.801, 1.595, 4.373], [10.287, 3.251, 1.5], [6.04, 6.186, 0.308], [4.327, 9.807, 5.456], [2.347, 9.055, 7.94], [8.618, 7.027, 5.945], [4.133, 4.733, 3.691], [1.663, 4.789, 10.71], [0.949, 5.839, 2.908], [2.82, 0.958, 7.092], [3.967, 7.305, 3.377], [9.115, 6.974, 0.592], [2.042, 7.619, 5.539], [3.463, 0.813, 2.048], [3.468, 6.836, 0.887], [1.749, 2.97, 2.368], [9.514, 0.462, 7.607], [4.53, 4.037, 1.027], [5.013, 8.187, 8.061], [6.611, 9.035, 11.017], [6.346, 5.452, 7.626], [8.154, 6.853, 8.844], [7.951, 0.8, 2.828], [6.607, 6.169, 2.796], [10.558, 8.597, 6.379], [3.637, 9.311, 0.073], [7.938, 9.167, 8.135], [5.544, 3.086, 9.605], [8.53, 1.593, 10.883], [1.444, 4.12, 5.053], [0.842, 10.834, 5.847], [0.188, 2.824, 9.627], [8.988, 10.704, 5.271], [6.065, 0.919, 0.728], [0.548, 2.446, 6.933], [7.634, 8.643, 3.265], [9.369, 2.965, 4.508], [7.057, 1.436, 5.836], [10.827, 0.989, 3.517], [6.94, 4.07, 5.01], [9.246, 5.57, 2.931], [0.65, 0.745, 0.978], [7.927, 2.877, 8.193], [0.686, 0.209, 9.36], [4.49, 2.993, 6.292], [9.79, 5.034, 7.849], [2.613, 3.466, 8.245], [6.969, 9.154, 5.827], [9.272, 10.039, 0.739], [10.502, 8.684, 9.339], [5.497, 1.973, 3.568], [5.147, 9.783, 2.682], [1.998, 9.871, 3.261], [6.016, 6.793, 5.462], [7.292, 3.579, 1.953], [3.586, 6.369, 9.34], [1.012, 8.189, 0.867], [3.374, 5.65, 6.402]], "Sn": [[2.476, 2.667, 6.083], [8.857, 8.807, 4.834], [2.162, 1.515, 8.919], [7.676, 10.79, 6.88], [1.61, 0.864, 2.822], [7.929, 4.823, 8.65], [1.02, 9.14, 4.888], [0.976, 3.075, 0.485], [6.829, 7.567, 7.257], [7.413, 2.375, 4.019], [6.836, 2.677, 0.183], [2.926, 7.204, 7.506], [7.83, 5.54, 1.253], [4.796, 5.83, 2.01]]}}, "run_times": ["melt and quench on the learned potential PET-MAD-S 1.6 (99 atoms): 5,874 s on 4 vCPUs (Intel Xeon).", "melt and quench on the learned potential PET-MAD-S 1.6, 2 runs (99 atoms): 2,923 to 5,347 s each on 16 vCPUs (AMD EPYC).", "r²SCAN response to a field in our DFT code, 4 runs (99 to 102 atoms): 30 to 36 s each on one H100."]}